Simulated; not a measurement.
{"formula": "CoSb3", "space_group": "Im-3", "property": "vacancy", "of": {"defect": "Co vacancy", "charge": 0}, "method": {"name": "r²SCAN supercell, relaxed in a fixed cell", "program": "dft", "known_error": "In 25 pure metals the vacancy's energy was 0.3 eV from the measured one on average and up to 1.1 eV off, and five vacancies other than O's in compounds with a gap were 0.2 to 1.1 eV too low; no alloy or metallic compound was checked, and of magnetic compounds only two oxides, whose O vacancies were 0.3 and 0.9 eV too high."}, "notes": ["It is in a supercell of 64 atoms that repeats every 12.8 Å.", "In the compound the chemical potential of Co is at most its element's, and wherever it is lower, the vacancy costs less by as much.", "Only the neutral defect was calculated, though in a crystal with a gap a charged one may cost less.", "The values leave out spin–orbit coupling."], "caution": "The crystal's structure or ground state is in some doubt; see the notes after the results.", "values": {"formation_energy_with_its_atom_put_in_its_element_eV": 2.5, "the_same_with_no_atom_moved_eV": 2.54, "element_as": "ferromagnetic fcc Co (space group Fm-3m, lower in r²SCAN than its usual form)", "change_of_net_moment_muB": null}, "structure": {"cell": {"a": 9.056}, "sites": [["Co", "8c", 0.25, 0.25, 0.25], ["Sb", "24g", 0, 0.1586, 0.334]], "relaxed_in": "r²SCAN", "starting_structure": "a measured one from the Crystallography Open Database"}, "ground_state": {"method": "r²SCAN", "program": "dft", "energy_above_hull_meV_per_atom": 0, "magnetic_order": "none"}, "notes_on_the_results": {"notes": ["Relaxing moves the nearest atoms: 6 Sb by 0.01 Å inwards.", "It has no moment in this cell, where both spins share an odd number of electrons equally, though a lone vacancy would have at least one unpaired. The crystal's gap in r²SCAN is 0.43 eV, and the vacancy leaves 3.0 empty states in it, about 0.2 eV above the valence band.", "A learned potential (PET-OMat) gave DFT its first guess, and found no other low minimum by pushing the atoms around this vacancy. Three further starting structures for DFT had a new bond between two of the vacancy's anions. Those gave no clearly lower form.", "The remaining notes are on the crystal's structure and ground state.", "In r²SCAN, a gap as narrow as this crystal's is often half the real one, or less."]}, "run_times": {"this_property": ["The learned potential PET-OMat, relaxations of a supercell with a vacancy (63 atoms, 1 defect position): 26 s on 16 vCPUs (AMD EPYC).", "r²SCAN relaxation in a fixed cell, 5 runs (2×2×2 k-mesh): from 28 s (64 atoms, 4 steps) to 73 s (63 atoms, 6 steps) on 16 vCPUs (AMD EPYC), summing to 4.6 min.", "r²SCAN single point, 10 runs (63 atoms): from 19 s (2×2×2 k-mesh) to 90 s (2×2×2 k-mesh, spin-polarised) on 16 vCPUs (AMD EPYC), summing to 10 min.", "r²SCAN single point (16 atoms, 108 k-points): 17 s on 4 vCPUs (Intel Xeon 6975P-C).", "Together these used 4.0 vCPU-hours.", "Its runs, timed or not, include those on the perfect crystal, but not any shared ones behind its element's energy."]}}